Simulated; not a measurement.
{"formula": "K2ZrTe3O12", "space_group": "R-3m", "property": "relaxed structure and formation energy", "method": {"name": "r²SCAN", "program": "our DFT code", "known_error": "On oxides and halides in our tests, it missed measured formation enthalpies by 0.07 eV per atom and volumes by 1% on average. Its competing phases and elements may have used any of our builds. Put on one zero, their energies agreed within 0.13 meV per atom in nine of ten, but about one magnetic run in fifty ended in another state."}, "notes": ["A learned potential took the relaxation's first steps, and DFT finished it. No distortion of lower symmetry was looked for, except any that an order of spins or orbitals brings, so the crystal may be unstable against one.", "The values with spin–orbit coupling rest on a further run, with no atom moved. All the others leave it out. In our tests on six compounds, our DFT code and VASP differed by 0.01 eV per atom on average in the coupling's effect on the formation energy.", "The hull is built from a list of measured and predicted phases of these elements, in the same method. Most of those were relaxed by a learned potential and then loosely by DFT, which in a few left the potential's cell as it was.", "In our tests the cohesive energies of 22 transition metals missed by 0.4 eV per atom on average, and a compound carries its elements' errors in proportion.", "A label such as O1 counts that element's sites, in the structure's order.", "Our list of phases has no other structure of this formula, so none was compared.", "The gap in r²SCAN is typically 20 to 30% too narrow, by our tests."], "values": {"formation_energy_eV_per_atom": -1.741, "energy_above_hull_meV_per_atom": 0, "cohesive_energy_eV_per_atom": 4.42, "band_gap_eV": 2.53, "gap_is_direct": false, "least_direct_gap_eV": 3.0, "density_g_per_cm3": 4.53, "volume_Å3_per_atom": 15.14, "magnetic_order": "none", "formation_energy_with_spin_orbit_eV_per_atom": -1.729, "band_gap_with_spin_orbit_eV": 2.54, "least_direct_gap_with_spin_orbit_eV": 3.01, "dimensions_of_bonding": 3, "is_polar": false, "nearest_neighbours_Å": {"Te–O": 1.87, "Zr–O": 2.07, "K–O": 3.14}, "neighbours": {"K": "15 O (3 at 3.14, 3 at 3.15 and 9 at 3.66 Å) [3 more O at 3.77 Å]", "Zr": "6 O at 2.07 Å [ZrO₆ octahedron]", "Te": "6 O (2 at 1.87 and 4 at 1.94 Å) [TeO₆ octahedron, angles 85 to 95°]", "O1": "2 Te at 1.94 Å (137° apart) and 1 K at 3.15 Å", "O2": "1 Te at 1.87 Å, 1 Zr at 2.07 Å (Te–O–Zr 137°) and 3 K (1 at 3.14 and 2 at 3.66 Å)"}, "lowest_mixture_of_other_formulas": [{"formula": "KTe2O6", "space_group": "C2/m", "share_of_atoms": 0.5, "formation_energy_eV_per_atom": -1.263, "structure_is_from": "the Materials Project"}, {"formula": "K2ZrTeO6", "space_group": "Fm-3m", "share_of_atoms": 0.278, "formation_energy_eV_per_atom": -2.271, "structure_is_from": "OQMD"}, {"formula": "ZrTeO5", "space_group": "C2/c", "share_of_atoms": 0.194, "formation_energy_eV_per_atom": -2.167, "structure_is_by_analogy": true}, {"formula": "O2", "space_group": "C2/m", "share_of_atoms": 0.028, "formation_energy_eV_per_atom": -0.028, "structure_is_from": "the Materials Project"}], "energy_above_that_mixture_meV_per_atom": -57}, "structure": {"cell": {"a": 7.216, "c": 18.129}, "sites": [["K", "6c", 0, 0, 0.3747], ["Zr", "3a", 0, 0, 0], ["Te", "9d", 0.5, 0, 0.5], ["O", "18h", 0.1319, 0.8681, 0.1877], ["O", "18h", 0.1354, 0.8646, 0.9342]], "relaxed_in": "r²SCAN", "before_relaxation": {"source": "a calculated one from the Alexandria database", "space_group": "R-3m", "cell": {"a": 7.313, "c": 18.335}, "sites": [["K", "6c", 0, 0, 0.3736], ["Zr", "3a", 0, 0, 0], ["Te", "9d", 0.5, 0, 0.5], ["O", "18h", 0.1329, 0.8671, 0.1887], ["O", "18h", 0.1356, 0.8644, 0.9346]]}}, "notes_on_the_results": {"notes": ["Through its 6 O, Zr shares corners with 6 Te. Through its 6 O, Te shares corners with 2 Zr and 4 Te (Te–O–Te 137°). That count leaves out K.", "The formation energy is relative to bcc K, ω-Zr (lower in r²SCAN than its usual form), trigonal Te and O₂ molecules.", "The relaxed crystal is itself among the listed phases, one from Alexandria.", "No moments survive from a start with parallel spins.", "The band gap is indirect, from a point near k = (0.2, 0, 1.4) to Γ. The least direct gap lies at Γ. Here k is in the reciprocal axes of the conventional cell."]}, "run_times": {"relaxation_and_ground_state": ["The learned potential PET-MAD, first guess at the structure, which DFT may not use (18 atoms): 13 s on 4 vCPUs (AMD EPYC).", "Our DFT code, r²SCAN single point, 2 runs (18 atoms): 8 s (3×3×3 k-mesh) and 27 s (50 k-points, spin-polarised) on 4 vCPUs (Intel Xeon).", "Our DFT code, r²SCAN relaxation (18 atoms, 50 k-points, 7 steps): 25 s on 4 vCPUs (Intel Xeon).", "Our DFT code, r²SCAN relaxation (18 atoms, 5×5×5 k-mesh, 2 steps): 6 s on 16 vCPUs (AMD EPYC).", "Our DFT code, r²SCAN single point with band energies, 3 runs (18 atoms, 50 k-points): from 7 s (bands at 8 k-points) to 19 s (bands at 33 k-points) on 4 vCPUs, summing to 41 s.", "Our DFT code, r²SCAN+SOC single point with band energies (18 atoms, 3×3×3 k-mesh, bands at 9 k-points): 8 s on 16 vCPUs (AMD EPYC).", "Together these used 11 vCPU-minutes."]}}